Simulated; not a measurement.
{"formula": "RhAl", "space_group": "Pm-3m", "property": "surface energy and work function", "of": {"face": "(1 1 1)", "termination": "half a plane of Rh, with Al at 0.86 Å beneath it as cut"}, "method": {"name": "r²SCAN on a slab", "program": "dft", "known_error": "In our r²SCAN tests, work functions were 0.2 eV too low on average and up to 0.7 (37 faces of 16 crystals), and five elements' mean surface energies within 21% of measurement; compounds' are untested."}, "notes": ["The surface stress is rough: in our test on one face of a metal, it went from 0.8 to 1.9 N/m with the mesh and the thickness.", "The cut leaves half of one plane on each side, and a face that ends in a whole plane can have very different values.", "The cut breaks 39.1 Rh–Al (2.58 Å), 19.5 Al–Al (2.98 Å) and 19.5 Rh–Rh (2.98 Å) bonds per nm², for the two new faces together.", "The slab is bare and stoichiometric. A learned potential (PET-OMat) chose its cut and starting positions, from which r²SCAN relaxed it. A reconstruction may have been missed, and no other thickness was tried."], "structure": {"cell": {"a": 2.978}, "sites": [["Rh", "1a", 0, 0, 0], ["Al", "1b", 0.5, 0.5, 0.5]], "relaxed_in": "r²SCAN", "starting_structure": "a calculated one from the Materials Project", "slab": {"atoms": 36, "thickness_A": 15.5, "surface_cell": {"a": 4.21, "b": 7.29, "gamma": 90.0}}}, "values": {"surface_energy_J_per_m2": 2.41, "work_function_eV": 4.7, "tensile_surface_stress_averaged_over_directions_N_per_m": 2.3, "outer_atoms_move_out_from_slab_middle_A": {"Rh": -0.23}}, "ground_state": {"method": "r²SCAN", "program": "dft", "energy_above_hull_meV_per_atom": 0, "magnetic_order": "none"}, "notes_on_the_results": {"notes": ["Another cut of this face gives 2.46 J/m², as the mean of its two sides."]}, "run_times": {"this_property": ["The learned potential PET-OMat, screening and relaxations of candidate slabs, 3 runs (at most 112 atoms): from 20 s (1 face) to 48 s (7 faces) on 16 vCPUs, summing to 88 s.", "r²SCAN relaxation in a fixed cell, 5 runs (cell with vacuum): from 17 s (14 atoms, 117 k-points, 3 steps) to 73 s (36 atoms, 45 k-points, 3 steps) on 16 vCPUs, summing to 3.5 min.", "r²SCAN single point, 5 runs (cell with vacuum): from 14 s (18 atoms, 169 k-points) to 33 s (36 atoms, 104 k-points) on 16 vCPUs, summing to 96 s.", "r²SCAN single point, 4 runs: from 8 s (2 atoms, 6,422 k-points) to 24 s (4 atoms, 3,952 k-points) on 4 vCPUs (AMD EPYC), summing to 53 s.", "Together these used 1.8 vCPU-hours.", "These runs were for 5 cuts of its faces together."]}}